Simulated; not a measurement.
{"formula": "CeBiPuO2", "space_group": "I4mm", "property": "Bader charges", "method": {"name": "r²SCAN, with Bader's analysis of the density", "program": "our DFT code", "known_error": "In our tests on over 100 crystals, our DFT code's and VASP's mean charges of an element differed by 0.01 e in the median, and by about 0.3 e at most, in perchlorates, where our DFT code's match a calculation with all the electrons."}, "notes": ["A Bader charge is not an oxidation state: in a salt it's usually smaller, and in an alloy it also counts how the atoms share the space.", "Our own script averages the atoms' charges, and gives any maximum of the density on a bond between two like atoms of a non-metal or metalloid to those atoms.", "Electrons between the atoms, as in an electride, count as an atom's unless the density has a maximum there.", "The values leave out spin–orbit coupling.", "The remaining notes are on the crystal's structure and ground state.", "r²SCAN leaves the 4f electron of trivalent Ce at the Fermi level, which can make an insulator a metal. A partly filled 4f shell has several states in r²SCAN, and a calculation can end in one that is up to 0.1 eV per atom above the lowest.", "A partly filled 5f shell has several states in r²SCAN, and a calculation can end in one that is up to 0.1 eV per atom above the lowest, with another gap and another ranking of the magnetic orders. In our tests, r²SCAN's volumes for metals with moments on plutonium ran from 6% too small to 10% too large.", "The ground state's moments on plutonium are the spins alone, without the orbital moments that spin–orbit coupling brings. The real moments on plutonium, and their order, may be quite different, and in many such metals they vanish.", "DFT can miss strong correlation in the 5f bands of plutonium, so the real states at the Fermi level may be quite different.", "Without a U, r²SCAN can turn an insulating oxide or halide with moments into a metal.", "r²SCAN can give a metal moments that are too large, or that the real one lacks, and can choose the wrong order."], "caution": "The crystal's structure or ground state is in some doubt; see the notes after the results.", "values": {"mean_charges_e": {"Ce": 1.96, "Bi": -1.19, "Pu": 1.88, "O": -1.32}, "mean_basin_volumes_Å3": {"Ce": 19.4, "Bi": 41.7, "Pu": 20.2, "O": 12.6}}, "structure": {"cell": {"a": 3.986, "c": 13.412}, "sites": [["Ce", "2a", 0, 0, 0], ["Bi", "2a", 0, 0, 0.3366], ["Pu", "2a", 0, 0, 0.6797], ["O", "4b", 0, 0.5, 0.0898]], "relaxed_in": "r²SCAN", "starting_structure": "a calculated one from the Alexandria database"}, "ground_state": {"method": "r²SCAN", "program": "our DFT code", "energy_above_hull_meV_per_atom": 0, "magnetic_order": "ferromagnetic", "kind_of_order_is_decided_in_this_method": false}, "notes_on_the_results": {"notes": ["The remaining notes are on the crystal's structure and ground state.", "The magnetic order is undecided, since an order that lay near or below parallel spins in rougher runs has no final run on this structure.", "A distortion to a lower symmetry strains the crystal by up to 0.9% and shifts atoms by up to 0.05 Å, which is averaged out in the structure that is given."]}, "run_times": {"this_property": ["Our DFT code, r²SCAN single point with Bader charges (10 atoms, 480 k-points, spin-polarised): 6.0 min on 16 vCPUs (Intel Xeon)."]}}